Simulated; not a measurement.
{"formula": "RbKSeO3", "space_group": "P-3m1", "property": "Bader charges", "method": {"name": "r²SCAN, with Bader's analysis of the density", "program": "our DFT code", "known_error": "In our tests on over 100 crystals, our DFT code's and VASP's mean charges of an element differed by 0.01 e in the median, and by about 0.3 e at most, in perchlorates, where our DFT code's match a calculation with all the electrons."}, "notes": ["A Bader charge is not an oxidation state: in a salt it's usually smaller, and in an alloy it also counts how the atoms share the space.", "Our own script averages the atoms' charges, and gives any maximum of the density on a bond between two like atoms of a non-metal or metalloid to those atoms.", "The remaining notes are on the crystal's structure and ground state.", "The gap in r²SCAN is typically 20 to 30% too narrow, by our tests."], "structure": {"cell": {"a": 6.185, "c": 7.173}, "sites": [["Rb", "2d", "1/3", "2/3", 0.1508], ["K", "1a", 0, 0, 0], ["K", "1b", 0, 0, 0.5], ["Se", "2d", "1/3", "2/3", 0.6653], ["O", "6i", 0.1902, 0.8098, 0.7661]], "relaxed_in": "r²SCAN", "starting_structure": "a calculated one from the Open Quantum Materials Database"}, "values": {"mean_charges_e": {"Rb": 0.86, "K": 0.87, "Se": 1.93, "O": -1.22}, "mean_basin_volumes_Å3": {"Rb": 26.6, "K": 19.1, "Se": 19.4, "O": 17.9}}, "ground_state": {"method": "r²SCAN", "program": "our DFT code", "energy_above_hull_meV_per_atom": 0, "magnetic_order": "none"}, "notes_on_the_results": {"notes": ["The remaining notes are on the crystal's structure and ground state.", "The crystal's relaxation began in space group P-3 with 12 atoms in the primitive cell, and ended within 0.03 Å of the higher symmetry of space group P-3m1."]}, "run_times": {"this_property": ["Our DFT code, r²SCAN single point with Bader charges (12 atoms, 180 k-points): 20 s on 4 vCPUs (Intel Xeon)."]}}